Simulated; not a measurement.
{"formula": "C", "crystal": "diamond", "space_group": "Fd-3m", "property": "how much a point defect lowers the lattice thermal conductivity", "of": {"defect": "Ce on C's site", "site": "8a (0.125, 0.125, 0.125)", "charge": 2, "unpaired_electrons": 0, "guest's_distance_from_that_site_in_r²SCAN_Å": 0.34, "masses_amu": {"Ce": 140.1, "C": 12.0}, "1e20_per_cm3_as_percent_of_the_atoms": 0.056}, "series": ["Defects on C's site in diamond, at a charge of +2, as scatterers of heat", "Ce on C's site in diamond, at each charge, as a scatterer of heat", "Ce on C's site in different crystals, at a charge of +2, as a scatterer of heat"], "method": {"programs": "VASP 6.6.1 for the forces, phono3py 4.13 for three-phonon scattering and the Boltzmann equation, FourPhonon 1.3 for four-phonon scattering, and our own scripts for the sum over the three lowest branches, isotope scattering (by Tamura's formula), relaxations, force constants and T-matrix", "steps": ["The defect's spin and starting structure were taken from a separate search of ours in VASP, among several structures. By that search's energies in r²SCAN, set against HSE06's band edges, this is its stable charge for Fermi levels from 0 to 0.79 eV above the valence-band top, in a gap of 5.3 eV.", "It was relaxed in r²SCAN in supercells of 64 and 216 sites, and from r²SCAN's structure in HSE06 and in PBEsol in 64, each at that method's own lattice constants, in a uniform background charge. Since one k-point can distort a defect in the small supercell, r²SCAN relaxed it there with 4 symmetric ones, and the force that one alone then leaves was taken out of the other two methods' relaxations. Its distances and stretching constants are given for the large supercell in r²SCAN, and for the small one in the other two.", "In each of those, force constants were calculated for the guest and its first neighbours, and for any far-moved or spin-bearing atoms and their neighbours, by moves of ±0.02 Å, with symmetry used for equivalent atoms. In r²SCAN's small supercell that was done for the nearest 17 atoms, out to about the second neighbours, and every method takes the outer ones' part from there. HSE06 and PBEsol take the change from the small supercell to the large one from r²SCAN. Further out, to about 7 Å, the change in the force constants comes from the defect's strain and the pure crystal's third-order constants.", "Each phonon's rate of scattering is the T-matrix's, which holds to all orders for one defect in an endless crystal (after Mingo and others, 2010). It's averaged over the defect's orientations, multiplied by the concentration, and added to the phonon's other rates. A rate that is given for a frequency is a weighted mean over the phonons within about 12% of it, each scaled to it as the fourth power (or within about 20% and as the square, for the pure crystal's). So near a sharp resonance it can be far from the rate at that very frequency. Mass and bonds interfere, so their separate parts don't add up to the whole. A resonance here is a frequency at which one scattering channel's phase shift rises through an odd multiple of π/2, where that channel scatters as strongly as it can. It may be sharp or very broad, and is counted only if the shift goes on by at least 0.1π before it falls back. The shifts are found with the crystal's spectrum smoothed over about 0.2% of its highest frequency, so a resonance that needs a sharper feature of that spectrum, such as a flat band's edge, isn't counted. In 200 tests on coarser grids of frequencies and wavevectors, 96% gave the same result within 3%. In the others the lowest resonance moved by up to 60%, or was found on only one grid.", "The pure crystal was relaxed in each method, at 0 K and with no thermal expansion. HSE06's was relaxed in r²SCAN with the hybrid's change in the forces and stress added, as found in a supercell of 64 atoms.", "Its harmonic force constants come from moving each atom by ±0.02 Å, in r²SCAN in a supercell of 216 atoms. HSE06's and PBEsol's are those, plus the method's own difference from r²SCAN in 64 atoms. Each supercell has one k-point, away from Γ, and a cutoff of 420 eV.", "Its third- and fourth-order constants were fitted to the forces in small, randomly shaken supercells, in r²SCAN and in PBEsol. HSE06 has no fit of its own. It takes r²SCAN's, with the third order multiplied by 1.06, the ratio of the two methods' cubic forces in one shaken supercell.", "The conductivity is the lattice's alone, with three-phonon, four-phonon and natural isotope scattering, and is a mean over directions unless one is named. Relaxation times were summed over a mesh of 29,791 wavevectors, except in the three lowest branches, which our own script summed over 6,000 distinct ones that crowd towards Γ. There the three- and four-phonon rates are interpolated, with the three-phonon ones near Γ calculated on meshes two and four times as fine. For longer waves than were calculated, both are taken to fall as the square of the frequency. What the full solution of the Boltzmann equation adds to the relaxation times' result was taken from a mesh of 9,261 wavevectors, and the tunnelling between branches was added."], "known_error": "This method missed our pass mark against measurements at 300 K. For 11 impurities that give few free carriers, r²SCAN's added thermal resistivity is typically off by a factor of 1.6, either way, where the mark was 1.5. The worst three are off by 2.5 to 3, and the conductivity itself typically by 22%. Of 21 pairs of their samples that differ clearly, 15 are in the right order. A twelfth impurity gave no result. It's much worse for dopants that give free carriers. For five in Si, 3C-SiC and GaN, the measured added resistivity is typically four times r²SCAN's, and can be far more, probably because the carriers' own scattering is left out. So these values aren't those of a crystal with that many free carriers. The change in the force constants is cut off beyond the nearest atoms, in every method alike. Against r²SCAN's own forces for a frozen sound wave, on ten dopants, that put the bonds' part of the scattering off by about 10% in the middle of the acoustic band, and by a typical factor of 1.5 (2.7 at worst) at the lowest frequencies tested, either way. Against published calculations of 12 defects, r²SCAN's added resistivity is within 40% for nine. For three shallow dopants it's about two to four times smaller than theirs, which we haven't explained."}, "results": {"r²SCAN": {"mean_conductivity_at_300_K_without_free_carriers_W_per_m_K": {"pure": 2250, "1e17 per cm³": 2220, "1e18 per cm³": 2000, "1e19 per cm³": 1220, "1e20 per cm³": 359, "1e21 per cm³": 85.9}, "defects_per_cm3_that_lower_it_by": {"a tenth": 8.8e+17, "half": 1.2e+19}, "with_1e20_defects_per_cm3": {"fall_at_300_K_percent": 84, "added_thermal_resistivity_at_300_K_m_K_per_kW": 2.3, "conductivity_at_300_K_with_part_of_the_scattering_W_per_m_K": {"the change of mass alone": 502, "the change of the bonds alone": 687}, "other_conductivities_W_per_m_K": {"at 200 K": {"pure": 4770, "with_defects": 467}, "at 400 K": {"pure": 1540, "with_defects": 341}, "at 600 K": {"pure": 964, "with_defects": 317}, "with boundaries that limit free paths to 20 nm, at 300 K": {"pure": 77.9, "with_defects": 57.4}, "with boundaries that limit free paths to 100 nm, at 300 K": {"pure": 314, "with_defects": 138}, "with boundaries that limit free paths to 1000 nm, at 300 K": {"pure": 1220, "with_defects": 228}}, "below_which_half_of_the_heat_is_carried_by_relaxation_times_at_300_K": {"frequency_THz": {"pure": 14}, "free_path_nm": {"pure": 500}}, "mean_scattering_rates_of_phonons_at_300_K_per_ns": {"4 THz": {"by_the_defects": 24, "by_their_mass_alone": 10, "by_their_bonds_alone": 0.38, "in_the_pure_crystal": 4.3}, "6 THz": {"by_the_defects": 270, "by_their_mass_alone": 310, "by_their_bonds_alone": 2.0, "in_the_pure_crystal": 8.7}, "8 THz": {"by_the_defects": 320, "by_their_mass_alone": 590, "by_their_bonds_alone": 7.0, "in_the_pure_crystal": 13}, "12 THz": {"by_the_defects": 78, "by_their_mass_alone": 90, "by_their_bonds_alone": 59, "in_the_pure_crystal": 19}, "16 THz": {"by_the_defects": 150, "by_their_mass_alone": 57, "by_their_bonds_alone": 210, "in_the_pure_crystal": 21}, "24 THz": {"by_the_defects": 170, "by_their_mass_alone": 76, "by_their_bonds_alone": 150, "in_the_pure_crystal": 40}}}, "lowest_resonance": {"frequency_THz": 5.2}, "the_guest's_neighbours": [{"to": "1 C", "distance_Å": 1.86, "stretching_constant_eV_per_Å2": 28.5}, {"to": "3 C", "distance_Å": 2.02, "stretching_constant_eV_per_Å2": 21.9}], "C's_neighbours_in_the_pure_crystal": [{"to": "4 C", "distance_Å": 1.54, "stretching_constant_eV_per_Å2": 13.8}], "principal_stiffnesses_against_moving_that_atom_alone_eV_per_Å2": {"Ce": [32.1, 32.1, 78.1], "C in the pure crystal": [46.2, 46.2, 46.2]}}, "HSE06": {"mean_conductivity_at_300_K_without_free_carriers_W_per_m_K": {"pure": 2510, "1e17 per cm³": 2470, "1e18 per cm³": 2210, "1e19 per cm³": 1340, "1e20 per cm³": 389, "1e21 per cm³": 92.7}, "defects_per_cm3_that_lower_it_by": {"a tenth": 7.9e+17, "half": 1.2e+19}, "with_1e20_defects_per_cm3": {"fall_at_300_K_percent": 85, "added_thermal_resistivity_at_300_K_m_K_per_kW": 2.2, "conductivity_at_300_K_with_part_of_the_scattering_W_per_m_K": {"the change of mass alone": 531, "the change of the bonds alone": 795}, "other_conductivities_W_per_m_K": {"at 200 K": {"pure": 5440, "with_defects": 506}, "at 400 K": {"pure": 1700, "with_defects": 371}, "at 600 K": {"pure": 1060, "with_defects": 348}, "with boundaries that limit free paths to 20 nm, at 300 K": {"pure": 79.3, "with_defects": 59.1}, "with boundaries that limit free paths to 100 nm, at 300 K": {"pure": 323, "with_defects": 145}, "with boundaries that limit free paths to 1000 nm, at 300 K": {"pure": 1300, "with_defects": 241}}, "below_which_half_of_the_heat_is_carried_by_relaxation_times_at_300_K": {"frequency_THz": {"pure": 14}, "free_path_nm": {"pure": 580}}, "mean_scattering_rates_of_phonons_at_300_K_per_ns": {"4 THz": {"by_the_defects": 22, "by_their_mass_alone": 9.5, "by_their_bonds_alone": 0.35, "in_the_pure_crystal": 3.3}, "6 THz": {"by_the_defects": 310, "by_their_mass_alone": 260, "by_their_bonds_alone": 1.8, "in_the_pure_crystal": 6.9}, "8 THz": {"by_the_defects": 360, "by_their_mass_alone": 680, "by_their_bonds_alone": 6.3, "in_the_pure_crystal": 11}, "12 THz": {"by_the_defects": 79, "by_their_mass_alone": 95, "by_their_bonds_alone": 51, "in_the_pure_crystal": 17}, "16 THz": {"by_the_defects": 140, "by_their_mass_alone": 59, "by_their_bonds_alone": 200, "in_the_pure_crystal": 19}, "24 THz": {"by_the_defects": 160, "by_their_mass_alone": 75, "by_their_bonds_alone": 140, "in_the_pure_crystal": 38}}}, "lowest_resonance": {"frequency_THz": 5.2}, "the_guest's_neighbours": [{"to": "1 C", "distance_Å": 1.84, "stretching_constant_eV_per_Å2": 30.3}, {"to": "3 C", "distance_Å": 1.99, "stretching_constant_eV_per_Å2": 23.8}], "C's_neighbours_in_the_pure_crystal": [{"to": "4 C", "distance_Å": 1.53, "stretching_constant_eV_per_Å2": 15.6}], "principal_stiffnesses_against_moving_that_atom_alone_eV_per_Å2": {"Ce": [33.6, 33.6, 84.4], "C in the pure crystal": [48.9, 48.9, 48.9]}}, "PBEsol": {"mean_conductivity_at_300_K_without_free_carriers_W_per_m_K": {"pure": 2220, "1e17 per cm³": 2190, "1e18 per cm³": 1980, "1e19 per cm³": 1230, "1e20 per cm³": 362, "1e21 per cm³": 85.4}, "defects_per_cm3_that_lower_it_by": {"a tenth": 8.8e+17, "half": 1.3e+19}, "with_1e20_defects_per_cm3": {"fall_at_300_K_percent": 84, "added_thermal_resistivity_at_300_K_m_K_per_kW": 2.3, "conductivity_at_300_K_with_part_of_the_scattering_W_per_m_K": {"the change of mass alone": 501, "the change of the bonds alone": 683}, "other_conductivities_W_per_m_K": {"at 200 K": {"pure": 4770, "with_defects": 470}, "at 400 K": {"pure": 1510, "with_defects": 345}, "at 600 K": {"pure": 934, "with_defects": 319}, "with boundaries that limit free paths to 20 nm, at 300 K": {"pure": 79.5, "with_defects": 58.9}, "with boundaries that limit free paths to 100 nm, at 300 K": {"pure": 319, "with_defects": 142}, "with boundaries that limit free paths to 1000 nm, at 300 K": {"pure": 1210, "with_defects": 235}}, "below_which_half_of_the_heat_is_carried_by_relaxation_times_at_300_K": {"frequency_THz": {"pure": 14}, "free_path_nm": {"pure": 490}}, "mean_scattering_rates_of_phonons_at_300_K_per_ns": {"4 THz": {"by_the_defects": 37, "by_their_mass_alone": 11, "by_their_bonds_alone": 0.44, "in_the_pure_crystal": 4.1}, "6 THz": {"by_the_defects": 190, "by_their_mass_alone": 390, "by_their_bonds_alone": 2.3, "in_the_pure_crystal": 8.2}, "8 THz": {"by_the_defects": 240, "by_their_mass_alone": 490, "by_their_bonds_alone": 8.3, "in_the_pure_crystal": 13}, "12 THz": {"by_the_defects": 75, "by_their_mass_alone": 85, "by_their_bonds_alone": 89, "in_the_pure_crystal": 19}, "16 THz": {"by_the_defects": 160, "by_their_mass_alone": 57, "by_their_bonds_alone": 200, "in_the_pure_crystal": 22}, "24 THz": {"by_the_defects": 170, "by_their_mass_alone": 80, "by_their_bonds_alone": 140, "in_the_pure_crystal": 42}}}, "lowest_resonance": {"frequency_THz": 5.0}, "the_guest's_neighbours": [{"to": "1 C", "distance_Å": 1.86, "stretching_constant_eV_per_Å2": 25.1}, {"to": "3 C", "distance_Å": 2.01, "stretching_constant_eV_per_Å2": 21.3}], "C's_neighbours_in_the_pure_crystal": [{"to": "4 C", "distance_Å": 1.54, "stretching_constant_eV_per_Å2": 14.2}], "principal_stiffnesses_against_moving_that_atom_alone_eV_per_Å2": {"Ce": [30.2, 30.2, 72.9], "C in the pure crystal": [45.1, 45.1, 45.1]}}}, "agreement": "At 300 K, 1e20 of these defects per cm³ lower the mean conductivity by 84% in r²SCAN, 85% in HSE06 and 84% in PBEsol. So the methods agree closely on the added resistivity, whose largest value is 1.08 times the smallest. Beside that of the C that it replaces, the guest's mean stiffness is 3% higher in r²SCAN, 3% higher in HSE06 and 2% lower in PBEsol. In every method the change of mass alone scatters more than that of the bonds. The lowest resonance is at 5.2 THz in r²SCAN, 5.2 THz in HSE06 and 5.0 THz in PBEsol.", "structure": {"host": {"cell_in_Å": {"r²SCAN": {"a": 3.561}, "HSE06": {"a": 3.543}, "PBEsol": {"a": 3.555}}, "sites_in_r²SCAN": [["C", "8a", 0.125, 0.125, 0.125]], "origin_choice": 2, "starting_structure": "a measured one from the Crystallography Open Database"}, "the_guest's_place_in_r²SCAN_as_fractions_of_the_cell": [0.07, 0.18, 0.18], "nearby_atoms_in_r²SCAN_in_Å_from_the_guest_with_x_along_a_and_y_in_the_plane_of_a_and_b": [["Ce", 0.0, 0.0, 0.0], ["C", -1.07, 1.07, 1.07], ["C", 1.31, -1.31, 0.78], ["C", 1.31, 0.78, -1.31], ["C", -0.78, -1.31, -1.31], ["C", 0.13, 1.7, 1.7], ["C", -1.7, -0.13, 1.7], ["C", -1.7, 1.7, -0.13], ["C", -1.59, -2.01, -0.22], ["C", 2.01, 1.59, -0.22], ["C", 0.22, 1.59, -2.01], ["C", -1.59, -0.22, -2.01], ["C", 0.22, -2.01, 1.59], ["C", 2.01, -0.22, 1.59]]}, "notes": {"on all the methods": ["These values are for this defect alone, spread at random, with no clusters or precipitates. The higher concentrations may be far more than the crystal can dissolve.", "A charged defect comes with free carriers or with other defects that balance its charge, and their own scattering is left out, as is any heat that carriers conduct. For a shallow dopant, the free carriers can scatter more than the dopant does.", "Spin–orbit coupling is left out.", "In r²SCAN, the added resistivity at 1e20 per cm³ changes by 1.3% without the finest mesh of wavevectors, by relaxation times, and by 2.7% if the second neighbours' own force constants come from the strain alone.", "In the small supercell, one k-point leaves a force of up to 0.25 eV/Å in r²SCAN on the structure that was relaxed with several. So the defect feels its periodic images strongly there, and the other methods' differences from r²SCAN are less sure.", "The pure crystal's own force constants and scattering rates were calculated once beforehand, in 65 core-hours, which the runs below leave out.", "VASP prints its BRMIX warning once in a charged cell's first, rough run, since that starts from neutral atoms' density. That one is harmless."]}, "run_times": ["r²SCAN relaxation in VASP (64 atoms): 280 s on 32 vCPUs (Intel Xeon).", "r²SCAN relaxation in VASP, 2 runs (64 to 216 atoms): 31 to 793 s each on 16 vCPUs (AMD EPYC).", "r²SCAN force constants in VASP, 3 runs (64 to 216 atoms): 1,004 to 2,063 s each on 16 vCPUs (AMD EPYC, Intel Xeon).", "the change in the force constants, and the supercell's stability, 4 runs: 1 to 2 s each on 4 vCPUs (AMD EPYC, Intel Xeon).", "the T-matrix, and the Boltzmann equation in phono3py, 3 runs: 292 to 510 s each on 16 vCPUs (AMD EPYC, Intel Xeon).", "the scattering's phase shifts, for any resonances, 3 runs: 81 to 90 s each on 16 vCPUs (Intel Xeon).", "HSE06 relaxation in VASP (64 atoms): 212 s on 16 vCPUs (AMD EPYC).", "HSE06 force constants in VASP (64 atoms): 2,213 s on 16 vCPUs (AMD EPYC).", "PBEsol relaxation in VASP (64 atoms): 50 s on 16 vCPUs (AMD EPYC).", "PBEsol force constants in VASP (64 atoms): 394 s on 16 vCPUs (AMD EPYC)."]}